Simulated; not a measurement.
{"film": "amorphous In–Ga oxide (In:Ga = 1:5)", "defect": "one added H", "method": "Plane-wave PAW DFT in VASP 6.6.1, with the potentials In_d, Ga_d_GW, Zn, O and H, at 450 eV, in a periodic amorphous cell of about 72 metal atoms, made self-consistent at the one k-point (¼, ¼, ¼). Each run begins with a rough one in PBEsol, which in a charged cell gives a BRMIX warning, as it starts from neutral atoms. Every run is a single point at a structure that r²SCAN relaxed in our DFT code, in a cell that a learned potential had quenched. A defect's structure is a minimum from a search about one site. It needn't be the lowest there, nor its charge the stable one. The cell has one defect for about 100 O, and a uniform background cancels any charge. Its O are matched to the perfect film's by the least movement, which also names any vacant site, and a distance from the defect is from the nearest of that site and its H. r²SCAN and LAK are meta-GGAs, and HSE06 is a screened hybrid. A quadrupole coupling, as NMR sees it, is C_Q = eQV_zz/h, where V_zz is the largest principal value in size of the electric field gradient at the nucleus, with the atoms at rest and no spin. η is that tensor's asymmetry, from 0 to 1, and near 1 the sign of C_Q means little. Q is 2.85783 for ²H, −25.58 for ¹⁷O, 772 for ¹¹⁵In, 107 for ⁷¹Ga and 122 for ⁶⁷Zn, in mb (Pyykkö, Mol. Phys. 116, 1328, 2018), the last good to 8%. The cores are frozen, so their polarisation is left out. The atoms described are any H, any hydroxyl's O, the nearest metal to any H on metal and, where electrons are trapped, the nearby metal or pair of metals whose spheres gain most s electrons in r²SCAN. Beside an H, those must also match the metals that hold the electrons in our DFT code. If that leaves no O or no metal, the most changed one is added, which is that within 4 Å whose 1s level the defect moves most, up or down. In, Ga and Zn count as bonded to O within 2.65, 2.35 and 2.5 Å, and to H within 2.45, 2.2 and 2.25, and H to O within 1.3.", "film's_making": "The film is modelled by 8 cubic, periodic and stoichiometric cells of 180 atoms, with no surface and no hydrogen of their own. A learned potential cooled each from a melt, at 10 K/ps from 1,900 to 700 K, at no pressure. r²SCAN relaxed the cells to zero pressure, though a cube keeps a shear stress of about 1 GPa, and aged them: it put a vacancy (neutral, and +2) or a proton at each O, or a hydride beside each metal atom, relaxed, undid that and relaxed again, and kept any form that was over 0.04 eV lower with no O–O or metal–metal bond. A wider search can still find lower ones. A sputtered or ALD film isn't made so, and its structure may differ.", "known_errors": "Against PySCF's r²SCAN with all electrons in 11 small molecules, the gradients at In, Ga and Zn were on average 10 to 12% too small with the usual potentials, and 2 to 4% with semicore ones, which free the next s and p shells. With either they were about 4% too small at O, and 3% too large at H. In four cells of amorphous InGaZnO₄, semicore potentials raised In's by 10%, Ga's by 9% and Zn's by 4%. No value here is corrected for that. In five defects' cells with the usual potentials, a cutoff of 600 eV or four k-points moved an element's in r²SCAN by under 1% on average. No larger cell was tried, and no second code has repeated a film.", "lab_check": "Against seven measured couplings of Zn, Ga and O in crystalline oxides and hydroxides, r²SCAN's median miss was 20%, which misses our bar of 15%, LAK's 20% and HSE06's 18%. r²SCAN's were 20 to 26% too small at three Ga, 43% at the one Zn, and up to 17% too large at three O. With semicore potentials, which we tried afterwards, its median miss was 18%. We found none at In or H, or in a film.", "series": "Quadrupole couplings: added H atoms in amorphous In–Ga oxide (In:Ga = 1:5)", "cell": {"name": "cell 5, site 128", "atoms_with_no_defect": "In12 Ga60 O108", "side_Å": 12.96, "film's_density_g/cm³": 5.5}, "charge": "−1", "hydrogen_is": "H on metal", "atoms_within_4_Å_of_the_defect_or_described_below,_by_their_numbers_in_this_cell,_xyz_in_Å": "H 180: 0.00 0.00 0.00; In 3: 0.50 1.12 1.30; In 2: -1.69 0.22 -0.97; O 122: -1.56 -1.68 0.04; O 74: 1.87 1.39 -0.76; O 176: -1.17 0.37 2.29; O 73: 1.86 -1.85 -0.20; O 128: -0.38 0.14 -2.63; O 152: -1.22 2.37 -0.43; Ga 71: -1.47 -1.45 1.84; Ga 26: 1.30 0.80 -2.36; O 116: 2.10 -0.19 2.01; In 1: 3.20 0.03 0.18; O 175: 1.01 3.06 1.15; O 91: -3.34 0.74 0.15; Ga 32: 1.52 -2.80 1.31; O 89: 0.01 -2.52 2.39; Ga 17: 1.86 -2.28 -1.99; O 161: 2.39 -0.67 -2.63; In 0: -1.36 -3.31 -1.34; O 151: 0.23 -2.84 -2.60; Ga 37: -2.88 2.58 0.42", "about_this_form": ["This form came from a search for H on metal, which usually isn't the lowest at this charge: in r²SCAN a hydroxyl beside a metal–metal bond is often lower.", "The film doesn't go back once this defect is undone, so its changes include a lasting rearrangement."], "nuclei": [{"nucleus": "²H of atom 180", "is": "an H on metal", "neighbours_(and_how_many_O_each_metal_has)": "In at 1.78 Å (4 O), In at 1.96 Å (5 O); nearest O at 2.29 and 2.45 Å", "C_Q_MHz": {"r²SCAN": 0.059, "LAK": 0.061, "HSE06": 0.06}, "η": {"r²SCAN": 0.27, "LAK": 0.27, "HSE06": 0.29}}, {"nucleus": "¹⁷O of atom 175", "is": "the most changed O within 4 Å", "neighbours_(and_how_many_O_each_metal_has)": "Ga at 1.93 Å (5 O), In at 2.02 Å (4 O), In at 2.11 Å (5 O)", "from_the_defect_Å": 3.42, "in_the_perfect_film": "Ga at 1.93 Å (5 O), Ga at 2.00 Å (5 O), In at 2.13 Å (5 O), In at 2.21 Å (5 O)", "moved_from_there_Å": 0.1, "in_the_perfect_film_in_r²SCAN": {"C_Q_MHz": 1.62, "η": 0.97}, "C_Q_MHz": {"r²SCAN": 3.4, "LAK": -3.24, "HSE06": 3.56}, "η": {"r²SCAN": 0.97, "LAK": 0.98, "HSE06": 0.94}}, {"nucleus": "¹¹⁵In of atom 3", "is": "the nearest metal to an H on metal", "neighbours": "O at 2.02, 2.08, 2.18 and 2.49 Å; H at 1.78 Å; nearest metal In at 3.12 Å", "from_the_defect_Å": 1.78, "in_the_perfect_film": "O at 2.04, 2.13, 2.19, 2.21 and 2.23 Å; nearest metal In at 3.15 Å", "moved_from_there_Å": 0.23, "in_the_perfect_film_in_r²SCAN": {"C_Q_MHz": 316, "η": 0.78}, "C_Q_MHz": {"r²SCAN": -353, "LAK": -350, "HSE06": -369}, "η": {"r²SCAN": 0.28, "LAK": 0.28, "HSE06": 0.28}}], "other_atoms_within_4_Å": {"columns": "the atom (and its neighbours), its distance from the defect in Å, C_Q in MHz in the perfect film in r²SCAN, the same here in r²SCAN, LAK and HSE06, and η here in r²SCAN", "rows": ["In 2 (5 O and 1 H, was 6 O) 1.96 395 263 258 273 0.28", "O 122 (In2Ga) 2.29 3.72 6.04 5.74 6.23 0.67", "O 74 (In2Ga2) 2.45 -2.89 4.54 4.34 4.67 0.50", "O 176 (InGa2) 2.60 5.92 4.85 4.48 5.06 0.23", "O 73 (InGa2) 2.63 5.77 5.65 5.34 5.83 0.52", "O 128 (InGa2) 2.67 3.25 3.60 3.33 3.75 0.37", "O 152 (InGa2, was In2Ga2) 2.70 2.45 3.55 3.34 3.74 0.89", "Ga 71 (4 O, was 5 O) 2.77 -29.3 -20.6 -20.8 -21.5 0.06", "Ga 26 (4 O) 2.81 -17.6 -18.3 -18.2 -18.9 0.48", "O 116 (In2Ga) 2.91 5.30 5.28 4.99 5.49 0.79", "In 1 (5 O) 3.20 -271 -264 -264 -278 0.47", "O 91 (InGa2) 3.43 4.79 -5.02 -4.69 -5.22 0.90", "Ga 32 (4 O) 3.45 16.2 18.2 18.4 18.8 0.98", "O 89 (Ga3) 3.47 6.42 6.29 5.88 6.49 0.09", "Ga 17 (4 O) 3.55 10.6 8.7 8.6 8.8 0.49", "O 161 (InGa2) 3.62 5.10 5.25 4.90 5.46 0.43", "In 0 (5 O) 3.82 137 79 78 85 0.46", "O 151 (InGa2) 3.86 6.45 6.56 6.12 6.79 0.12", "Ga 37 (5 O) 3.89 22.6 24.4 24.5 25.3 0.41"]}, "run_times": ["r²SCAN ground state, with core levels and field gradients, in VASP, 2 runs (180 to 181 atoms): 618 to 736 s each on 16 vCPUs (AMD EPYC).", "LAK ground state, with core levels and field gradients, in VASP (181 atoms): 1,179 s on 16 vCPUs (AMD EPYC).", "HSE06 ground state, with core levels and field gradients, in VASP (181 atoms): 3,311 s on 16 vCPUs (AMD EPYC)."]}